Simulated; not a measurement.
{"formula": "YbNi", "space_group": "Pnma", "property": "plasma frequency and Fermi velocity", "method": {"name": "r²SCAN", "program": "The DFT code and BoltzTraP2 26.3.1", "known_error": "In our tests on 28 metals, its plasma frequencies missed the measured ones by 13% in the median and were mostly too high, most of all in the magnets Fe and FeSn, at 1.7 and 2.6 times the measured."}, "notes": ["These are the figures of the magnetic order that is given, and can change much with that order.", "The remaining notes are on the crystal's structure and ground state.", "r²SCAN binds trivalent Yb too weakly, by about 0.6 eV for each Yb atom beyond its usual error, and divalent YbCl₂ by 0.4, in our tests against measurement. It also puts Yb's filled 4f levels too high, which narrows the gap of a compound of divalent Yb or closes it."], "caution": "Some of these results are doubtful; see the notes after them.", "values": {"plasma_frequency_eV": null, "rms_fermi_velocity_1e5_m_per_s": null, "resistivity_times_mean_free_path_1e-16_ohm_m2": null}, "structure": {"cell": {"a": 7.305, "b": 3.94, "c": 5.469}, "sites": [["Yb", "4c", 0.1786, 0.25, 0.1206], ["Ni", "4c", 0.0295, 0.25, 0.6087]], "relaxed_in": "r²SCAN", "starting_structure": "a calculated one from the Materials Project"}, "ground_state": {"method": "r²SCAN", "program": "dft", "energy_above_hull_meV_per_atom": 4, "magnetic_order": "antiferromagnetic", "kind_of_order_is_decided_in_this_method": false}, "notes_on_the_results": {"notes": ["The sums over the Fermi surface are at 300 K, without spin–orbit coupling. The plasma frequency is Drude's, unscreened. All electrons are taken to have one mean free path λ, which isn't calculated. Correlations that make electrons heavier are left out. The figures below failed a check, so they are only a guide, and aren't given as values.", "The plasma frequency is 2.29 eV along a, 1.68 along c and 1.42 along b, with a root mean square of 1.83. The root-mean-square velocity is 1.01 × 10⁵ m/s. On their own k-mesh, these sums have 2.48 states per eV and atom at the Fermi level.", "The resistivity times λ is 20.2 × 10⁻¹⁶ Ω m² along a, 28.1 along c and 28.1 along b, with a harmonic mean of 24.9.", "These figures aren't quite converged: between the two densest k-meshes that were used, the lowest, the middle and the highest plasma frequency differ by 0.03, 0.05 and 0.09 eV, and their root mean square by 3%.", "These figures fail our check of the slopes at some points, where the interpolated ones are about 12% too shallow.", "The remaining notes are on the crystal's structure and ground state.", "The magnetic order is undecided, since the lowest states are too close to rank with confidence. DFT often gives a metal weak moments that the real one lacks, so this one's may not be real.", "Spin–orbit coupling takes the ground state's density of states at the Fermi level from 2.07 to 4.51 per eV per atom. So large a change may come from a sharp peak, and is then unreliable.", "Spin–orbit coupling takes the ground state's largest spin moment from 0.32 to 0.17 μB."]}, "run_times": {"this_property": ["r²SCAN single point with band energies, 94 runs (16 atoms, 360 k-points, spin-polarised): from 8.3 min (bands at 160 k-points) to 19 min (bands at 193 k-points) on 32 vCPUs, summing to 17 h.", "BoltzTraP2, band interpolation and Boltzmann transport, 4 runs (16 atoms, 48 bands): from 8 s (75 irreducible k-points) to 24 s (1,358 irreducible k-points) on 4 vCPUs (AMD EPYC), summing to 56 s.", "BoltzTraP2, band interpolation and Boltzmann transport, 2 runs (16 atoms, 48 bands): 68 s (3,668 irreducible k-points) and 5.4 min (10,355 irreducible k-points) on 32 vCPUs (AMD EPYC).", "Together these used 551 vCPU-hours."]}}